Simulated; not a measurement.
{"formula": "V2O3F3", "space_group": "P1", "property": "surface energy and band edges", "of": {"face": "(1 -1 0)", "terminations": ["OF, with V2F2 at 0.45 Å beneath it as cut", "2 F, with V2OF at 0.54 Å beneath it as cut"]}, "method": {"name": "r²SCAN+U (U = 1 eV on V) on a slab", "program": "dft"}, "notes": ["The cut breaks 8.9 V–F (1.91 to 2.10 Å) and 3.0 V–O (1.98 to 2.11 Å) bonds per nm², for the two new faces together.", "The slab's two sides differ, so its energy and stress are their means, and any pair of numbers is in the order of the terminations.", "With a U, the d or f electrons at a face may have several states, and no other was sought.", "The slab is bare and stoichiometric. A learned potential (PET-OMat) chose its cut.", "The remaining notes are on the crystal's structure and ground state.", "r²SCAN+U can choose the wrong magnetic order, or give one to a crystal that really has none.", "A U can give moments to a compound with one d electron that really has none, as it does the metal SrVO₃, and VO₂, whose ions really pair."], "caution": "Some of these results are doubtful; see the notes after them.", "values": {"mean_surface_energy_J_per_m2": null, "ionisation_energy_eV": null, "electron_affinity_eV": null}, "structure": {"cell": {"a": 5.115, "b": 5.159, "c": 12.969, "alpha": 90.03, "beta": 90.36, "gamma": 119.58}, "sites": [["V", "1a", 0, 0, 0], ["V", "1a", 0.0187, 0.002, 0.4947], ["V", "1a", 0.3248, 0.6355, 0.8377], ["V", "1a", 0.3983, 0.6667, 0.3248], ["V", "1a", 0.7056, 0.3033, 0.655], ["V", "1a", 0.7373, 0.3437, 0.172], ["O", "1a", 0.0195, 0.4374, 0.2545], ["O", "1a", 0.0618, 0.5898, 0.7571], ["O", "1a", 0.1563, 0.3508, 0.9184], ["O", "1a", 0.3949, 0.1112, 0.5905], ["O", "1a", 0.5962, 0.5869, 0.246], ["O", "1a", 0.7295, 0.9159, 0.4186], ["O", "1a", 0.7409, 0.7885, 0.9186], ["O", "1a", 0.8172, 0.0989, 0.0829], ["O", "1a", 0.9518, 0.2473, 0.5897], ["F", "1a", 0.1527, 0.758, 0.4256], ["F", "1a", 0.3123, 0.9247, 0.9209], ["F", "1a", 0.311, 0.3419, 0.4198], ["F", "1a", 0.4012, 0.2574, 0.0816], ["F", "1a", 0.4422, 0.0114, 0.2521], ["F", "1a", 0.4932, 0.4619, 0.7548], ["F", "1a", 0.6331, 0.03, 0.7586], ["F", "1a", 0.8069, 0.6765, 0.5922], ["F", "1a", 0.985, 0.6836, 0.0815]], "relaxed_in": "r²SCAN+U (U = 1 eV on V)", "starting_structure": "a calculated one from the Materials Project", "slab": {"atoms": 240, "thickness_A": 22.2, "surface_cell": {"a": 10.34, "b": 13.93, "gamma": 68.6}}}, "ground_state": {"method": "r²SCAN+U", "program": "dft", "energy_above_hull_meV_per_atom": 11, "magnetic_order": "antiferromagnetic"}, "notes_on_the_results": {"notes": ["Those differ slightly, which adds to the error of any difference between the runs, and can by itself fail a check.", "As cut, the slab has an electric field inside, from a polar cut or from charge that passes between its sides, and it wasn't relaxed. Another termination of this face needn't have one. Such a field tilts a slab's levels, and makes its energy depend on its thickness. So its figures are unreliable, and none is given as a value.", "The remaining notes are on the crystal's structure and ground state.", "Another structure of this formula, one built by analogy in space group P-1, is large and not calculated here, and lies about 6 meV per atom below the crystal by learned potentials' estimate. The estimate rests on a structure that a learned potential relaxed, and DFT didn't."], "on_the_method": {"known_error": "None applies, since it gives no value."}}, "run_times": {"this_property": ["The learned potential PET-OMat, first guess at the structure, which DFT may not use (48 atoms): 12 s on 4 vCPUs (Intel Xeon).", "The learned potential PET-OMat, screening and relaxations of candidate slabs, 8 runs: from 8 s (at most 96 atoms) to 27 min (at most 200 atoms, 13 faces) on 16 vCPUs (AMD EPYC), summing to 60 min.", "r²SCAN+U single point, 11 runs (spin-polarised): from 22 s (48 atoms, 24 k-points) to 11 min (48 atoms, 396 k-points) on 16 vCPUs, summing to 48 min.", "r²SCAN+U single point, 2 runs (spin-polarised, cell with vacuum): 18 min (96 atoms, 77 k-points) and 91 min (240 atoms, 22 k-points) on 32 vCPUs.", "r²SCAN+U single point, with its SCF unconverged, 4 runs (spin-polarised, cell with vacuum): from 70 min (240 atoms, 4 k-points) to 4.6 h (96 atoms, 77 k-points) on 32 vCPUs, summing to 10 h.", "r²SCAN+U single point, out of memory, 4 runs (spin-polarised, cell with vacuum): from 24 s (96 atoms, 77 k-points) to 50 s (240 atoms, 4 k-points) on 32 vCPUs (Intel Xeon), summing to 2.5 min.", "r²SCAN+U single point, 6 runs (spin-polarised, cell with vacuum): from 37 min (144 atoms, 8 k-points) to 3.6 h (144 atoms, 44 k-points) on 32 vCPUs, summing to 11 h.", "r²SCAN+U single point with band energies (48 atoms, 16 k-points, bands at 1 k-point, spin-polarised): 18 s on 16 vCPUs (AMD EPYC).", "HSE06 single point with band energies (48 atoms, 16 k-points, bands at 2 k-points, spin-polarised): 1.7 min on 32 vCPUs (AMD EPYC).", "Together these used 750 vCPU-hours.", "These runs were for 7 cuts of its faces together."]}}